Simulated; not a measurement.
{"title": "Dissociative adsorption, on bare α-quartz SiO₂(0001), closed by siloxane bridges: ZrCp(NMe₂)₃ dissociates at its bond to NMe₂", "sort": "dissociative adsorption", "process": "Steps of this sort occur in chemical vapour and atomic layer deposition. These molecules and this surface are one of many combinations that were calculated for comparison, and need not be a working process.", "equation": "ZrCp(NMe₂)₃ → Zr(C₅H₅)(NMe₂)₂* + NMe₂*", "notation": "A star marks what is bound to the surface. Cp is cyclopentadienyl and NMe₂ is dimethylamido.", "surface": "bare α-quartz SiO₂(0001), closed by siloxane bridges", "molecules": ["ZrCp(NMe₂)₃, (cyclopentadienyl)tris(dimethylamido)zirconium"], "series": [{"series": "on several surfaces: ZrCp(NMe₂)₃ dissociates at its bond to NMe₂", "what_changes": "the surface", "here": "bare α-quartz SiO₂(0001), closed by siloxane bridges"}, {"series": "on bare α-quartz SiO₂(0001), closed by siloxane bridges: a precursor of Zr dissociates at its bond to NMe₂", "what_changes": "the rest of the precursor", "here": "ZrCp(NMe₂)₃"}], "method": {"slab": "The slab was cut from the bulk crystal, with five planes of Si. Its lowest layers are held at the bulk's places, and their cut bonds are capped with OH. Its top was annealed with the learned potential PET-MAD-S 1.6, and r²SCAN+rVV10 then chose among several forms. The cell has r²SCAN+rVV10's own lattice constants. Its highest filled level lies at its back. For this record DFT relaxed all but the 56 held atoms of the slab's 126 (Si₃₅H₁₄O₇₇), in a periodic cell of 12.88 by 12.88 Å at 120° (1.44 nm²) that is 30 Å high. Any DFT that went into making the slab beforehand, as for its lattice constants, was done in our DFT code, another plane-wave PAW code.", "dft": "Plane-wave PAW DFT in VASP 6.6.1, with a cutoff of 500 eV, the Γ point alone, Gaussian smearing of 0.01 eV and a dipole correction. Each gas is one molecule in a box, at the same cutoff. The PAW datasets are VASP's C_GW_new, H_GW, N_GW_new, O_GW_new, Si and Zr_sv_GW, whose projectors are applied in real space on slabs. Structures were converged on r²SCAN+rVV10's own forces, to 0.03 eV/Å unless a doubt says otherwise, by our optimiser, in which a learned potential only chooses the next point. Each energy is then a single point from a fresh start, with its total moment held at a whole number. Where a closed shell on a slab had orbitals that polarise easily, or a narrow gap, a start with opposed moments was tried too, and a triplet if that won, if the gap was narrow or, in r²SCAN+rVV10, if one atom had filled and empty levels close together. A molecule with a small gap was tried at other total moments. Other methods began from r²SCAN+rVV10's moments, and on a slab kept an open shell's total. The lowest state is given, and that search can miss a lower one. The values in HSE06-D3(BJ), rev-vdW-DF2 and RPBE are such single points on r²SCAN+rVV10's structures, and not those methods' own minima or saddles. RPBE has no dispersion term, so can put a state that dispersion binds, as it does a large adsorbed molecule, far too high. Short launches in RPBE start each run, seed its spins, and print the charges of r²SCAN+rVV10's orbitals, which they then hold still. Their energies and forces, of which VASP can warn, aren't used.", "search": "Paths were searched with the potential PET-MAD (PET-MAD-S 1.6, learned from r²SCAN without spin), with D3(BJ) added. From 4 choices of reacting atoms it relaxed 224 poses with the bonds half made, tried to climb from 36 of them to saddles, and drove the bonds from 52 other starts, and found 36 paths, repeats included. A second learned potential made 164 further searches for saddles and relaxed 200 poses of the adsorbed gas. The path that is given began as the second potential's proposal. 2 of the lowest paths were then tried in DFT. The record gives one that runs downhill from the gas if there is one, and otherwise the lowest, preferring those without side reactions. Each saddle has a negative curvature in DFT, and was followed down on both sides. A lower path, or another reaction altogether, may exist. Any barrier between the gas and the path's start wasn't searched for in DFT.", "clusters": "A value “on a cluster” is the slab's in HSE06-D3(BJ), plus the named method's less HSE06-D3(BJ)'s on C11H31N3O7Si4Zr, which is cut from each structure around the reacting atoms, with H on its 8 cut bonds. A gas is its own cluster. Those runs are PySCF's, all-electron and scalar-relativistic (X2C), with density fitting and no counterpoise correction. The functionals are in x2c-TZVPPall with added diffuse functions, and the VV10 and rVV10 terms are evaluated on densities that were converged without them. Whatever the cluster leaves out, such as most of a molecule's binding by dispersion, stays the hybrid's. As a test of the cut, the change from r²SCAN+rVV10 to HSE06-D3(BJ) in the barrier differs by 0.06 eV between cluster and slab, or 2% of that value. In six other cases, ωB97M-V's values on a cluster lay a mean 0.07 eV (6%) from its values on the whole slab in our DFT code, mostly binding more, and 0.19 eV (25%) for one adsorption.", "zero_point_terms": "They are harmonic, from the vibrations of 16 atoms at and around the reacting bonds, with all the others held. Each is for r²SCAN+rVV10's own states, and needn't suit a method whose value is between others. None is given for a value whose free molecule isn't wholly among those atoms. DFT's are from central differences of 0.03 Å, which soften the turning of an X–H, so that a free H₂'s or HF's reads up to about 200i cm⁻¹. "}, "known_errors": ["This sort of step missed our check against measurements. Against 2 measured activation energies of water's and methanol's sticking on Si(001), with zero-point terms added, r²SCAN+rVV10 was off by 0.45 eV on average (123% of their mean size), and too low in each. On the same structures the error was 0.27 eV (74%) in HSE06-D3(BJ), 0.33 eV (92%) in rev-vdW-DF2, 0.15 eV (40%) in RPBE. An apparent activation energy of sticking is only a rough measure of the saddle's energy from the gas. No precursor was checked. These checks, and any counts of repeated searches, are from calculations in our DFT code, another code. On our DFT code's structures for 81 cases, VASP's barriers and energies differed from that code's by a mean 0.016 eV in r²SCAN+rVV10 (1.4% of their mean size), by 0.009 eV or less in HSE06-D3(BJ) and RPBE (under 1%), and by 0.031 eV in rev-vdW-DF2 (3%). In the 38 quickest of 64 cases that were repeated whole, r²SCAN+rVV10's values differed by a median 0.013 eV (1%). But three of those searches ended with another path or site, and had values up to fourfold, or 1.5 eV, apart.", "In 97 random steps of this kind, searched with one potential, a second search with twice the tries found a path more than 0.1 eV lower, or one with no barrier, in 16, where barriers averaged 0.9 eV. Three slower ones hadn't ended, and neither search can find a mechanism that wasn't among its routes.", "In our DFT code, a finer k-mesh moved barriers and reaction energies by under 0.01 eV on average (under 1%), and by 0.17 eV at most.", "Energies are electronic ones, extrapolated to no smearing, with no zero-point, thermal or entropy terms and no spin–orbit coupling. They hold for this slab and coverage, and the slab's size wasn't varied for this case."], "doubts": ["This face is a dense and perfect network, which holds both Si atoms of an opened bridge close together. So a high energy here is probably mostly strain, and says little about an amorphous film's siloxane bridges.", "Some of these results are doubtful; see the notes after them."], "reacting_bonds": {"site_and_mechanism": "with the molecule's Zr brought to an O atom bonded to two Si, and its N to a Si atom bonded to four O, across the bond between those", "bonds_to_form": ["Zr127–O76", "N139–Si69"], "bonds_to_break": ["Zr127–N139", "O76–Si69"]}, "outcome": "Two saddles were found on the path.", "values": [{"quantity": "barrier", "definition": "The energy of saddle 2 less that of the adsorbed complex. It's the path's largest rise from a minimum to a later saddle. The path itself starts 0.03 eV above the latter, and no barrier between those two was calculated.", "eV": {"r²SCAN+rVV10": 2.96, "HSE06-D3(BJ)": 2.97, "rev-vdW-DF2": 2.8, "RPBE": 3.92, "ωB97M-V on a cluster": 2.81}, "agreement": "The slab's 3 methods with dispersion span 0.17 eV, or 6% of r²SCAN+rVV10's value.", "zero_point_term_to_add_eV": {"r²SCAN+rVV10": 0.02}}, {"quantity": "saddle's energy from the gas", "definition": "The energy of saddle 2 less that of the reactants apart. It's negative where the saddle lies below the gas's level.", "eV": {"r²SCAN+rVV10": 2.29, "HSE06-D3(BJ)": 2.13, "rev-vdW-DF2": 2.17, "RPBE": 4.36, "ωB97M-V on a cluster": 2.01}, "agreement": "The slab's 3 methods with dispersion agree on the sign, and span 0.16 eV, or 7% of r²SCAN+rVV10's value. RPBE, without dispersion, has the same sign as r²SCAN+rVV10."}, {"quantity": "reverse barrier", "definition": "The energy of saddle 1 less that of intermediate 1. It's the largest such rise on the way back from the path's end. In RPBE, another of the path's saddles or minima gives a larger value, which is the one given.", "eV": {"r²SCAN+rVV10": 0.08, "HSE06-D3(BJ)": 0.05, "rev-vdW-DF2": 0.06, "RPBE": 0.12, "ωB97M-V on a cluster": 0.06}, "agreement": "The slab's 3 methods with dispersion span 0.03 eV.", "zero_point_term_to_add_eV": {"r²SCAN+rVV10": -0.04}}, {"quantity": "largest rise", "definition": "Each method's own largest rise from one state to a later one, between the reactants and the products, among the states that it calculated. In r²SCAN+rVV10 it's from the adsorbed complex to saddle 2.", "eV": {"r²SCAN+rVV10": 2.96, "HSE06-D3(BJ)": 2.97, "rev-vdW-DF2": 2.8, "RPBE": 4.36, "ωB97M-V on a cluster": 2.81}, "agreement": "The slab's 3 methods with dispersion span 0.17 eV, or 6% of r²SCAN+rVV10's value.", "zero_point_term_to_add_eV": {"r²SCAN+rVV10": 0.02}}, {"quantity": "adsorption energy", "definition": "The energy of the adsorbed complex less that of the reactants apart. It's negative where the gas binds, before it reacts. Only places near the reacting sites were searched.", "eV": {"r²SCAN+rVV10": -0.67, "HSE06-D3(BJ)": -0.84, "rev-vdW-DF2": -0.62, "RPBE": 0.44, "ωB97M-V on a cluster": -0.81}, "agreement": "The slab's 3 methods with dispersion agree on the sign, and span 0.22 eV, or 33% of r²SCAN+rVV10's value. RPBE, without dispersion, has the opposite sign to r²SCAN+rVV10."}, {"quantity": "reaction energy"}], "notes": ["Where two minima follow each other on the path, the saddle between them wasn't located. They can differ in conformation or in bonding.", "A separate search over sites and conformers found no product of this equation alone that lies more than 0.05 eV below this path's.", "No rate is given, since the barrier or the vibrations that were calculated don't support one.", "HSE06-D3(BJ)'s exact exchange is on VASP's coarser grid (PRECFOCK = Fast). "], "states": {"about": "All of these are r²SCAN+rVV10's, unless a key names another method. An atom's number is its place in the cell, and a bonded neighbour is any atom within about 1.3 times the sum of the covalent radii, which at a saddle can be a mere contact. Energies count from the surface before the step, with any arriving gas far away. An imaginary wavenumber is from DFT's curvature along a direction that the optimiser's model gave, so its size is roughly a lower limit. A slab's gap and edges are those of the whole thin slab at its k-points, surface states and underside included, so they aren't the material's own. Where a molecule has no bound empty level, its LUMO is a state of its box. The dipole is the whole cell's, and is positive where its positive end is on top. Bader's charges are from VASP's smooth valence density, in basins that critic2 found, and in tests lay up to 0.23 e from those of our DFT code (about 6% of Si's, and 10% of H's). Bader's charges are left out where their basins were doubtful, and on a slab with covalent bonds between like atoms, where their signs can mislead. Hirshfeld's are on another scale, and are usually several times smaller. ", "in_order": [{"state": "the surface before the step", "is": "a minimum", "lengths_Å": {"O76–Si69": 1.6}, "bonded_neighbours_Å": {"Si69": "O76 1.60, O125 1.61, O81 1.61, O60 1.62", "O76": "Si69 1.60, Si91 1.61"}, "bader_charges_e": {"Si69": 3.24, "O76": -1.62}, "hirshfeld_charges_e": {"Si69": 0.57, "O76": -0.28}, "gap_eV": {"r²SCAN+rVV10": 6.52, "HSE06-D3(BJ)": 7.71}, "band_edges_from_the_vacuum_eV": {"r²SCAN+rVV10": {"highest_filled": -8.78, "lowest_empty": -2.26}, "HSE06-D3(BJ)": {"highest_filled": -9.71, "lowest_empty": -2.0}}, "dipole_e_Å": -0.36}, {"state": "the arriving gas", "is": "a molecule of ZrC₁₁H₂₃N₃", "lengths_Å": {"Zr127–N139": 2.06}, "bonded_neighbours_Å": {"N139": "C140 1.44, C138 1.46, Zr127 2.06"}, "hirshfeld_charges_e": {"N139": -0.26}, "homo_lumo_gap_eV": {"r²SCAN+rVV10": 3.53, "HSE06-D3(BJ)": 4.4}}, {"state": "the adsorbed complex", "is": "a minimum off the path, the lowest that was found with the gas whole, which may lie at another site", "energy_eV": -0.67, "lengths_Å": {"Zr127–N139": 2.09, "H134–O78": 2.42, "H163–Si89": 3.06}, "bonded_neighbours_Å": {"O78": "Si66 1.61, Si85 1.62", "Si89": "O124 1.60, O74 1.61, O82 1.61, O54 1.63", "H134": "C129 1.08", "N139": "C140 1.45, C138 1.46, Zr127 2.09", "H163": "C158 1.10"}, "hirshfeld_charges_e": {"O78": -0.28, "Si89": 0.57, "H134": 0.03, "N139": -0.26, "H163": 0.02}, "gap_eV": {"r²SCAN+rVV10": 2.36, "HSE06-D3(BJ)": 3.18}, "dipole_e_Å": -0.37}, {"state": "the path's start", "is": "a minimum", "energy_eV": -0.64, "lengths_Å": {"Zr127–O76": 4.46, "N139–Si69": 3.84, "Zr127–N139": 2.08, "O76–Si69": 1.6}}, {"state": "saddle 1", "is": "a saddle", "energy_eV": -0.28, "lengths_Å": {"Zr127–O76": 3.97, "N139–Si69": 2.45, "Zr127–N139": 2.23, "O76–Si69": 1.62}, "angles_deg": {"N139–Zr127–O76": 43, "Si69–O76–Zr127": 87, "Zr127–N139–Si69": 128, "O76–Si69–N139": 84}, "bonded_neighbours_Å": {"Si69": "O76 1.62, O81 1.62, O125 1.62, O60 1.71", "O76": "Si91 1.60, Si69 1.62", "N139": "C140 1.47, C138 1.48, Zr127 2.23"}, "hirshfeld_charges_e": {"Si69": 0.54, "O76": -0.28, "N139": -0.24}, "gap_eV": {"r²SCAN+rVV10": 3.4, "HSE06-D3(BJ)": 4.25}, "dipole_e_Å": 0.33}, {"state": "intermediate 1", "is": "a minimum", "energy_eV": -0.36, "lengths_Å": {"Zr127–O76": 4.02, "N139–Si69": 2.07, "Zr127–N139": 2.25, "O76–Si69": 1.63}, "bonded_neighbours_Å": {"Si69": "O76 1.63, O81 1.63, O125 1.64, O60 1.77, N139 2.07", "O76": "Si91 1.59, Si69 1.63", "N139": "C140 1.47, C138 1.48, Si69 2.07, Zr127 2.25"}, "hirshfeld_charges_e": {"Si69": 0.52, "O76": -0.28, "N139": -0.19}, "gap_eV": {"r²SCAN+rVV10": 3.39, "HSE06-D3(BJ)": 4.31}, "dipole_e_Å": 0.65}, {"state": "intermediate 2", "is": "a minimum", "energy_eV": -0.34, "lengths_Å": {"Zr127–O76": 3.88, "N139–Si69": 2.07, "Zr127–N139": 2.3, "O76–Si69": 1.63}}, {"state": "saddle 2", "is": "a saddle", "energy_eV": 2.29, "lengths_Å": {"Zr127–O76": 2.1, "N139–Si69": 1.72, "Zr127–N139": 4.11, "O76–Si69": 2.8}, "angles_deg": {"N139–Zr127–O76": 60, "Si69–O76–Zr127": 117, "Zr127–N139–Si69": 81, "O76–Si69–N139": 101}, "bonded_neighbours_Å": {"Si69": "O125 1.59, O81 1.65, O60 1.75, N139 1.72, Si88 2.56", "O76": "Si91 1.59, Zr127 2.10", "N139": "C140 1.45, C138 1.46, Si69 1.72"}, "hirshfeld_charges_e": {"Si69": 0.55, "O76": -0.39, "N139": -0.16}, "gap_eV": {"r²SCAN+rVV10": 3.41, "HSE06-D3(BJ)": 4.26}, "dipole_e_Å": 0.33}, {"state": "the path's end", "is": "a minimum", "lengths_Å": {"Zr127–O76": 2.05, "N139–Si69": 1.71, "Zr127–N139": 4.28, "O76–Si69": 3.1}, "bonded_neighbours_Å": {"Si69": "O125 1.60, O81 1.64, O60 1.71, N139 1.71", "O76": "Si91 1.58, Zr127 2.05", "N139": "C140 1.46, C138 1.46, Si69 1.71"}, "hirshfeld_charges_e": {"Si69": 0.53, "O76": -0.4, "N139": -0.16}, "gap_eV": {"r²SCAN+rVV10": 3.33, "HSE06-D3(BJ)": 4.18}, "dipole_e_Å": 0.29}]}, "structures": {"about": "Positions in Å of the reacting groups and the atoms that hold them, with the vacuum along +z. The slab is periodic in its plane, so two bonded atoms may be printed a cell apart. The minima and saddles are r²SCAN+rVV10's."}, "notes_on_the_results": {"doubts": ["At saddle 2 none of the step's own bonds is clearly forming or breaking: each is either well beyond a bond's length or little changed by the unstable mode, in which O76 moves most. So it's either a very loose saddle or that of another motion on the way, such as a group's turning. Values that rest on it are this path's, and a better path may lie lower."]}, "run_times": ["search for the step's paths with the learned potential PET-MAD and D3(BJ) (164 atoms): 12,792 s on 16 vCPUs (AMD EPYC).", "first guesses at the step's saddles with the learned potential PET-MAD and D3(BJ) (164 atoms): 1,024 s on 16 vCPUs (AMD EPYC).", "searches for saddles and their ends with a learned potential, and not DFT, 3 runs (164 atoms): 22 to 345 s each on one shared H100.", "relaxations with a learned potential, and not DFT, 2 runs (164 atoms): 22 to 79 s each on one shared H100.", "checks of the proposed structures with the learned potential PET-MAD and D3(BJ), 2 runs (164 atoms): 42 to 271 s each on 8 vCPUs (AMD EPYC).", "search for the lowest product with the learned potential PET-MAD and D3(BJ) (164 atoms): 640 s on 16 vCPUs (AMD EPYC).", "single points of a molecule or a capped cluster in HSE06-D3(BJ), ωB97M-V, r²SCAN+rVV10, in a triple-zeta basis, in PySCF, 2 runs (19 to 38 atoms): 108 to 483 s each on 16 vCPUs (AMD EPYC, Intel Xeon).", "single points of a molecule or a capped cluster in HSE06-D3(BJ), ωB97M-V, r²SCAN+rVV10, in a triple-zeta basis, in PySCF, in which at least one calculation stopped for want of memory, 5 runs (57 atoms): 356 to 597 s each on 32 vCPUs (AMD EPYC).", "single points of a molecule or a capped cluster in HSE06-D3(BJ), ωB97M-V, r²SCAN+rVV10, in a triple-zeta basis, in PySCF, 5 runs (57 atoms): 835 to 1,536 s each on 60 vCPUs (Intel Xeon)."]}